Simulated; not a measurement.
{"formula": "CuAgZnAl", "space_group": "P4mm", "property": "Bader charges", "method": {"name": "r²SCAN, with Bader's analysis of the density", "program": "our DFT code", "known_error": "In our tests on over 100 crystals, our DFT code's and VASP's mean charges of an element differed by 0.01 e in the median, and by about 0.3 e at most, in perchlorates, where our DFT code's match a calculation with all the electrons."}, "notes": ["A Bader charge is not an oxidation state: in a salt it's usually smaller, and in an alloy it also counts how the atoms share the space.", "Our own script averages the atoms' charges, and gives any maximum of the density on a bond between two like atoms of a non-metal or metalloid to those atoms.", "Electrons between the atoms, as in an electride, count as an atom's unless the density has a maximum there."], "values": {"mean_charges_e": {"Cu": -0.9, "Ag": -0.6, "Zn": 0.22, "Al": 1.29}, "mean_basin_volumes_Å3": {"Cu": 15.8, "Ag": 18.9, "Zn": 12.8, "Al": 9.3}}, "structure": {"cell": {"a": 2.957, "c": 6.504}, "sites": [["Cu", "1a", 0, 0, 0], ["Ag", "1a", 0, 0, 0.5034], ["Zn", "1b", 0.5, 0.5, 0.7784], ["Al", "1b", 0.5, 0.5, 0.2225]], "relaxed_in": "r²SCAN", "starting_structure": "a calculated one from the Alexandria database"}, "ground_state": {"method": "r²SCAN", "program": "our DFT code", "energy_above_hull_meV_per_atom": 50, "magnetic_order": "none"}, "run_times": {"this_property": ["Our DFT code, r²SCAN single point with Bader charges (4 atoms, 3,584 k-points): 35 s on 4 vCPUs (AMD EPYC)."]}}